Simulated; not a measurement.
{"formula": "Co5Si", "space_group": "C2/m", "property": "Bader charges", "method": {"name": "r²SCAN, with Bader's analysis of the density", "program": "our DFT code", "known_error": "In our tests on over 100 crystals, our DFT code's and VASP's mean charges of an element differed by 0.01 e in the median, and by about 0.3 e at most, in perchlorates, where our DFT code's match a calculation with all the electrons."}, "notes": ["Sites are numbered by element in the order of the structure's list, and are given only where an element's atoms differ by 0.05 e or more.", "A Bader charge is not an oxidation state: in a salt it's usually smaller, and in an alloy it also counts how the atoms share the space.", "Our own script averages the atoms' charges, and gives any maximum of the density on a bond between two like atoms of a non-metal or metalloid to those atoms.", "Electrons between the atoms, as in an electride, count as an atom's unless the density has a maximum there.", "The remaining notes are on the crystal's structure and ground state.", "r²SCAN puts the magnetic metals Cr, Fe and Co too low in energy beside many of their compounds, so one that has been made can seem unstable, most of all where that element is among its competing phases.", "r²SCAN can give a metal moments that are too large, or that the real one lacks, and can choose the wrong order."], "values": {"mean_charges_e": {"Co": -0.06, "Si": 0.3}, "charges_of_unlike_sites_e": {"Co1": 0.11, "Co2": -0.12, "Co3": -0.09}, "mean_basin_volumes_Å3": {"Co": 10.8, "Si": 10.8}}, "structure": {"cell": {"a": 8.799, "b": 2.8, "c": 5.546, "beta": 108.41}, "sites": [["Co", "2a", 0, 0, 0], ["Co", "4i", 0.3378, 0, 0.1746], ["Co", "4i", 0.3382, 0, 0.6644], ["Si", "2c", 0, 0, 0.5]], "relaxed_in": "r²SCAN", "starting_structure": "a calculated one from the Alexandria database"}, "ground_state": {"method": "r²SCAN", "program": "our DFT code", "energy_above_hull_meV_per_atom": 39, "magnetic_order": "ferromagnetic"}, "notes_on_the_results": {"notes": ["The remaining notes are on the crystal's structure and ground state.", "The crystal's relaxation began in space group Cm with 6 atoms in the primitive cell, and ended within 0.03 Å of the higher symmetry of space group C2/m."]}, "run_times": {"this_property": ["Our DFT code, r²SCAN single point with Bader charges (6 atoms, 1,470 k-points, spin-polarised): 47 s on 16 vCPUs (AMD EPYC)."]}}